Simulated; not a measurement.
{"formula": "FeCo2Al3", "space_group": "P4/mmm", "property": "Bader charges", "method": {"name": "r²SCAN, with Bader's analysis of the density", "program": "our DFT code", "known_error": "In our tests on over 100 crystals, our DFT code's and VASP's mean charges of an element differed by 0.01 e in the median, and by about 0.3 e at most, in perchlorates, where our DFT code's match a calculation with all the electrons."}, "notes": ["Sites are numbered by element in the order of the structure's list, and are given only where an element's atoms differ by 0.05 e or more.", "A Bader charge is not an oxidation state: in a salt it's usually smaller, and in an alloy it also counts how the atoms share the space.", "Our own script averages the atoms' charges, and gives any maximum of the density on a bond between two like atoms of a non-metal or metalloid to those atoms.", "Electrons between the atoms, as in an electride, count as an atom's unless the density has a maximum there.", "The remaining notes are on the crystal's structure and ground state.", "r²SCAN puts the magnetic metals Cr, Fe and Co too low in energy beside many of their compounds, so one that has been made can seem unstable, most of all where that element is among its competing phases.", "r²SCAN can give a metal moments that are too large, or that the real one lacks, and can choose the wrong order."], "values": {"mean_charges_e": {"Fe": -1.38, "Co": -2.11, "Al": 1.87}, "charges_of_unlike_sites_e": {"Al1": 2.03, "Al2": 1.78}, "mean_basin_volumes_Å3": {"Fe": 17.3, "Co": 18.1, "Al": 5.7}}, "structure": {"cell": {"a": 2.791, "c": 9.054}, "sites": [["Fe", "1a", 0, 0, 0], ["Co", "2g", 0, 0, 0.3398], ["Al", "1d", 0.5, 0.5, 0.5], ["Al", "2h", 0.5, 0.5, 0.179]], "relaxed_in": "r²SCAN", "starting_structure": "a calculated one from the Alexandria database"}, "ground_state": {"method": "r²SCAN", "program": "our DFT code", "energy_above_hull_meV_per_atom": 12, "magnetic_order": "antiferromagnetic"}, "run_times": {"this_property": ["Our DFT code, r²SCAN single point with Bader charges (12 atoms, 648 k-points, spin-polarised): 14 s on 16 vCPUs (AMD EPYC)."]}}